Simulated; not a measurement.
{"property": "adsorption energy", "adsorbate": "C2H6", "adsorbate_name": "ethane", "adsorbate_formula": "C2H6", "surface": "bare Cu(100)", "series": ["Adsorption of ethyl compounds, EtX, on bare Cu(100), changing the head group X"], "definition": "The energy of the slab with one adsorbate, less those of the relaxed clean slab and the free adsorbate, so that a negative one means binding. It has no zero-point, thermal or spin–orbit term.", "method": "Plane-wave PAW DFT, with a dipole correction and Gaussian smearing of 0.2 eV, extrapolated to none. r²SCAN+rVV10 relaxed the slabs at a cutoff of 570 eV with a shifted 2×2 mesh, and their energies are single points with a shifted 4×4 mesh. rev-vdW-DF2 and vdW-DF2 each relaxed the lowest structure and its references again, with no search of its own (so a looser form may be lower in it) and with the slab scaled to its own lattice, at 510 eV (570 for vdW-DF2). The free adsorbate is in a box, at Γ with 0.01 eV of smearing. The DFT code's cutoffs are the middle of a smooth edge, and its single points have its search for lower electronic states. The slab's runs have no spin.", "slab": "The slab was cut from the bulk crystal, with 4 atomic layers. The lowest 2 are held at the bulk's places. Its cell has 64 Cu, and one adsorbate on one side, which is 0.99 per nm².", "search": "The learned potential PET-MAD with D3 and another learned potential proposed poses from 240 starts and 48 further moves. DFT took a few steps in 10 trials, and went on to relax 4. The search was for the whole molecule, and didn't look for its reactions, whose products may lie much lower. Starts were put in contact, so a barrier may lie between the gas and a structure here.", "known_errors": "Against 16 measured energies of NH₃ and small organic molecules on Cu, Ag, Au and Pt, r²SCAN+rVV10 failed our check. It missed them by 0.22 eV on average (31% of their mean), always binding too strongly, and changes between like cases by 0.22 eV (42%). The other methods' errors in the energies were 11% in rev-vdW-DF2, 34% in vdW-DF2 and 55% in RPBE (4 cases). Against the RPA on its own structures, on Cu, Ru, Mo and TiN, r²SCAN+rVV10 bound molecules more strongly by 0.42 eV on average (44%, in 38 cases), and atoms and radicals by 0.45 eV (12%, in 17). rev-vdW-DF2 did so by 21% and 13%. In 70 random cases, two searches that were at least as thorough as this one differed by over 0.05 eV in five (by up to 1.2 eV, or about 50%), and in a sixth only one of them found a minimum with the molecule whole. So a lower structure is missed in a few per cent or more. In 25 cases, 1.3 to 2 times the area moved the energy by 0.02 eV on average (1%), and 0.19 at most. On ten metallic faces two more held layers moved CO's and O's energies by 0.06 eV on average (2%), and by 0.13 at most.", "adsorption_energy_eV": {"r²SCAN+rVV10": -0.31, "rev-vdW-DF2": -0.22, "vdW-DF2": -0.2}, "agreement": "The 3 functionals agree on the sign. They span 0.11 eV, or 35% of r²SCAN+rVV10's value.", "in_r²SCAN+rVV10": {"geometry": {"about": "A bond here is a distance within 0.4 Å of the sum of two covalent radii, or 0.3 Å with H, and a partial one within about 0.7 Å.", "binding": "Its H is near enough to the surface's Cu for a long or partial bond.", "bonds_to_the_surface": {"adsorbate H (which had bonds to 1 C) to surface Cu": {"ang": [2.31], "bond_index_ICOBI": [0.02]}}, "height_of_its_lowest_C_over_the_outermost_Cu_ang": 3.17, "its_most_changed_bonds_free_and_adsorbed_ang": {"C–H": [[1.091, 1.102], [1.091, 1.102], [1.091, 1.092], [1.091, 1.092]], "C–C": [[1.522, 1.518]]}, "largest_move_in_the_slab_but_for_H_ang": {"Cu": 0.01}, "shortest_distance_to_its_periodic_images_ang": 7.56}, "parts_of_the_energy_eV": {"straining_the_slab": 0.0, "straining_the_adsorbate": 0.01, "joining_the_two_in_those_shapes": -0.32}, "rVV10's_term_within_the_whole_eV": -0.19, "bader_charges_e": {"net_on_the_adsorbate's_atoms": -0.03, "at_its_closest_bonds_before_and_after": {"adsorbate H (which had bonds to 1 C)": [-0.02, -0.04], "surface Cu": [-0.02, 0.01]}}, "dipole_of_the_free_adsorbate_debye": 0.0, "work_function_clean_and_covered_eV": [4.66, 4.36], "d_band_centre_of_the_clean_site_from_the_fermi_level_eV": {"Cu": -2.5}, "other_relaxed_structures": [{"binding": "No atom of it is within bonding distance of the surface, and it has no ordinary hydrogen bond.", "energy_from_the_same_zero_eV": -0.3}], "structure": {"about": "In Å, from the slab's nearest atom, with z along the outward normal.", "cell_ang": [[10.07, 0.0, 0.0], [0.0, 10.07, 0.0], [0.0, 0.0, 26.0]], "adsorbate": ["C 2.00 -0.25 3.17", "C 0.54 0.17 3.19", "H 2.53 0.09 4.06", "H 2.53 0.20 2.30", "H 2.12 -1.33 3.09", "H 0.43 1.25 3.19", "H 0.02 -0.23 4.06", "H 0.01 -0.21 2.30"], "nearest_atoms_of_the_slab": ["Cu 0.00 0.00 0.00", "Cu 2.54 0.00 0.00", "Cu 0.01 -2.52 -0.01", "Cu 2.53 2.52 -0.01", "Cu 2.53 -2.52 -0.01", "Cu 5.05 0.00 -0.01", "Cu -2.51 0.00 -0.01", "Cu 0.01 2.53 -0.01", "Cu -2.51 -2.52 -0.01", "Cu 5.04 2.52 -0.01"]}}, "as_the_other_functionals_relaxed_it": {"rev-vdW-DF2": {"lattice_longer_by_percent": 1.3, "binding": "No atom of it is within bonding distance of the surface, and it has no ordinary hydrogen bond.", "distance_from_its_H_to_Cu_ang": 2.47}, "vdW-DF2": {"lattice_longer_by_percent": 5.4, "binding": "No atom of it is within bonding distance of the surface, and it has no ordinary hydrogen bond.", "distance_from_its_H_to_Cu_ang": 2.74}}, "orbital_levels_from_the_vacuum_eV": {"about": "An empty level within 1.2 eV of the vacuum is left out.", "r²SCAN+rVV10": {"free_adsorbate": {"highest_filled": -8.42}}}, "runs_below": "They are those on the slab with its adsorbate, and any that ran out of memory. The references' had like inputs, and are left out with their warnings. The first steps were stopped after six on purpose, which the DFT code can call a failure.", "run_times": ["relaxations with a learned potential, and not DFT (72 atoms): 6 s on one shared H100.", "search for poses with the learned potential PET-MAD-S 1.6.0 and D3 (72 atoms): 851 s on 16 vCPUs (AMD EPYC).", "r²SCAN+rVV10 first steps from several poses in the DFT code, 3 runs (72 atoms): 687 to 2,511 s each on 8 vCPUs (Intel Xeon).", "r²SCAN+rVV10 relaxation, 4 runs (72 atoms): 74 to 452 s each on 8 vCPUs (AMD EPYC, Intel Xeon).", "r²SCAN+rVV10 single point, 2 runs (72 atoms): 246 to 463 s each on 16 vCPUs (AMD EPYC).", "rev-vdW-DF2 relaxation (72 atoms): 288 s on 8 vCPUs (Intel Xeon).", "rev-vdW-DF2 single point (72 atoms): 81 s on 16 vCPUs (AMD EPYC).", "vdW-DF2 relaxation (72 atoms): 906 s on 8 vCPUs (Intel Xeon).", "vdW-DF2 single point (72 atoms): 190 s on 16 vCPUs (Intel Xeon)."]}